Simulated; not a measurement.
{"formula": "TiCoNiSn", "space_group": "F-43m", "property": "optical response and colour of a metal", "method": {"name": "r²SCAN", "program": "dft", "known_error": "In our tests on 21 metals, its reflectance near 633 nm missed the measured one by 4 percentage points in the median, but by 19 to 28 in copper, TiN and AuAl₂, and in an earlier test by 38 in VN."}, "notes": ["The spectrum is that of independent particles, without local fields or spin–orbit coupling. The free electrons' damping isn't calculated, but taken as 0.1 eV. The transitions between bands are smeared by 0.1 eV, and their lifetimes, which would smooth peaks and dips, are left out.", "A reflectance is a flat surface's at normal incidence, and the colour is that of its mirror reflection in daylight. They and ε are means over polarisations. The film is free-standing and has that mean ε, and the sunlight is AM1.5G. The sphere is far smaller than the wavelength, and a value for a range is a mean over photon energy. The dip is the lowest clear local minimum from 390 to 750 nm, and its place is only rough.", "These are the figures of the magnetic order that is given, and can change much with that order. The plasma energy and colour can be far off if the moments are false. Its magnetic order, with its orbitals, has less symmetry than the structure, and so adds to any difference between polarisations. Domains, or warmth, would average that part out.", "The lowest plasmon is taken as the first energy at which ε₁ rises through zero with an ε₂ under 2, or under 5 if that zero is sharp. The strongest peak of energy loss can lie far higher. Over 8 eV ε₁ often grazes zero, so the plasmon can be many eV wide, and another zero could have counted. Its energy hasn't been tested against measurement.", "The remaining notes are on the crystal's structure and ground state.", "r²SCAN puts the magnetic metals Cr, Fe and Co too low in energy beside many of their compounds, so one that has been made can seem unstable, most of all where that element is among its competing phases.", "r²SCAN can give a metal moments that are too large, or that the real one lacks, and can choose the wrong order."], "caution": "The crystal's structure or ground state is in some doubt; see the notes after the results.", "values": {"unscreened_plasma_energy_of_free_electrons_eV": 1.71, "polarisation_of_plasmon_and_onset": "in the direction in which the crystal conducts best", "lowest_plasmon_eV": 15.45, "interband_onset_eV": null, "reflectance_percent": {"450 nm": 47, "550 nm": 45, "633 nm": 40, "650 nm": 40}, "permittivity_at_633_nm": {"ε1": 9.0, "ε2": 12}, "dip_in_reflectance": {"wavelength_nm": 640, "reflectance_percent": 40}, "interband_ε2": {"0.5 eV": 43, "0.75 eV": 63, "1 eV": 34, "1.25 eV": 24, "1.5 eV": 20, "2 eV": 13, "3 eV": 21, "5 eV": 8.8}, "colour_CIELAB": {"L*": 73, "a*": -1, "b*": -3, "C*": 4}, "sunlight_absorbed_by_an_opaque_piece_percent": 49, "daylight_through_a_10_nm_film_percent": 27, "width_of_hyperbolic_range_eV": null, "absorption_of_a_small_sphere_in_water_um2_per_um3": {"400 to 700 nm": 9.9, "700 to 1350 nm": 5.9}, "mean_interband_ε2_from_800_to_2500_nm": 36}, "structure": {"cell": {"a": 6.081}, "sites": [["Ti", "4a", 0, 0, 0], ["Co", "4c", 0.25, 0.25, 0.25], ["Ni", "4d", 0.75, 0.75, 0.75], ["Sn", "4b", 0.5, 0.5, 0.5]], "relaxed_in": "r²SCAN", "starting_structure": "a calculated one from the Materials Project"}, "ground_state": {"method": "r²SCAN", "program": "dft", "energy_above_hull_meV_per_atom": 82, "magnetic_order": "antiferromagnetic"}, "notes_on_the_results": {"notes": ["The free electrons' plasma energy is 1.71 eV (1.9 at 35° from b, 1.9 at 43° from a and 1.2 at 55° from b). The plasmon is given for light polarised in the direction in which the crystal conducts best. That polarisation's ε₁ first rises through zero at 0.36 eV, but with an ε₂ of 55 that is too damped to count as a plasmon. The lowest zero that is sharp, or has little loss, is the plasmon at 15.45 eV.", "Up to 8 eV, the mean ε₂ of the transitions between bands has local peaks of 65 at 0.7 eV, 21 at 3.0 eV, 9.2 at 6.4 eV and 9.5 at 7.2 eV. For light polarised in the direction in which the crystal conducts best, the ε₂ of the transitions between bands is already over 1 at 0.3 eV, the lowest energy that is looked at, so no onset is given. A clear window, in which it stays under 1 just above the plasmon, is looked for only where the plasmon lies under 5 eV.", "At 633 nm, depending on the polarisation, the reflectance runs from 39 to 43%, a contrast of 4 points.", "Between 0.5 and 5 eV, a small sphere of it in water absorbs with its most prominent peak at 1.84 eV, where its cross-section for each volume is 10 μm² per μm³ and ε is 4.6 + 13i for the polarisation that absorbs most. By 5 eV that cross-section has risen further, to 60. The sphere's plasmon needs ε₁ near −3.5 and a small ε₂.", "From 0.93 eV to 1.28 eV, ε₁ is negative for one polarisation and positive for another, and that is the widest of several such stretches. But to count as hyperbolic it has to be larger in size than ε₂ in both, and no such range is 0.05 eV wide. Within that stretch it comes nearest at 1.20 eV, where ε is −1.7 + 27i at 45° from b and 5.3 + 25i at 55° from a.", "The order of its spins splits polarisations that the structure makes alike, so its contrast between polarisations and any hyperbolic range may owe something to that order, and aren't given as values.", "The remaining notes are on the crystal's structure and ground state.", "In its magnetic order, a distortion shifts atoms by up to 0.02 Å, which is averaged out in the structure that is given."]}, "run_times": {"this_property": ["r²SCAN single point with independent-particle optics (8 atoms, 864 k-points, 128 bands, k·p interpolation between the k-points, spin-polarised): 79 s on 16 vCPUs (AMD EPYC)."]}}